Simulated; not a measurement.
{"formula": "CaY3Pd12", "space_group": "P4/mmm", "property": "plasma frequency and Fermi velocity", "method": {"name": "r²SCAN", "program": "The DFT code and BoltzTraP2 26.3.1", "known_error": "In our tests on 28 metals, its plasma frequencies missed the measured ones by 13% in the median and were mostly too high, most of all in the magnets Fe and FeSn, at 1.7 and 2.6 times the measured."}, "notes": ["BoltzTraP2 interpolated the bands from 1248 irreducible k-points. The sums over the Fermi surface are at 300 K, without spin–orbit coupling. The plasma frequency is Drude's, unscreened. All electrons are taken to have one mean free path λ, which isn't calculated. Correlations that make electrons heavier are left out."], "values": {"plasma_frequency_eV": 4.13, "rms_fermi_velocity_1e5_m_per_s": 4.72, "resistivity_times_mean_free_path_1e-16_ohm_m2": 16.5, "lowest_plasma_frequency_eV": 3.91, "highest_plasma_frequency_eV": 4.23, "resistivity_times_mean_free_path_along_best_axis_1e-16_ohm_m2": 15.0, "resistivity_times_mean_free_path_along_worst_axis_1e-16_ohm_m2": 20.5}, "structure": {"cell": {"a": 4.096, "c": 16.373}, "sites": [["Ca", "1a", 0, 0, 0], ["Y", "1b", 0, 0, 0.5], ["Y", "2g", 0, 0, 0.2494], ["Pd", "1c", 0.5, 0.5, 0], ["Pd", "1d", 0.5, 0.5, 0.5], ["Pd", "2h", 0.5, 0.5, 0.2505], ["Pd", "4i", 0, 0.5, 0.1264], ["Pd", "4i", 0, 0.5, 0.3753]], "relaxed_in": "r²SCAN", "starting_structure": "a calculated one from the Alexandria database"}, "ground_state": {"method": "r²SCAN", "program": "dft", "energy_above_hull_meV_per_atom": 13, "magnetic_order": "none"}, "notes_on_the_results": {"notes": ["The plasma frequency is 4.23 eV in the ab plane and 3.91 along c, with a root mean square of 4.13. On their own k-mesh, these sums have 0.50 states per eV and atom at the Fermi level.", "The resistivity times λ is 15.0 × 10⁻¹⁶ Ω m² in the ab plane and 20.5 along c, with a harmonic mean of 16.5."]}, "run_times": {"this_property": ["r²SCAN single point with band energies, 10 runs (16 atoms, 196 k-points): from 7 s (bands at 40 k-points) to 98 s (bands at 513 k-points) on 16 vCPUs, summing to 7.4 min.", "BoltzTraP2, band interpolation and Boltzmann transport, 5 runs (16 atoms): from 6 s (10 bands, 40 irreducible k-points) to 14 s (11 bands, 1,248 irreducible k-points) on 4 vCPUs (AMD EPYC), summing to 43 s.", "Together these used 2.0 vCPU-hours."]}}